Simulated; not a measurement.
{"formula": "Li2CdSiS4", "space_group": "Pmn2_1", "property": "refractive index and optical absorption", "method": {"name": "r²SCAN by independent particles, moved to HSE06's gap, without excitons, local fields, phonons or spin–orbit coupling", "program": "dft", "known_error": "In our tests on 54 crystals with direct gaps over 1.2 eV, it missed the refractive index measured below the gap by 3% on average, while Abbe numbers were about a quarter too high, and absorption near the edge was often only half the measured."}, "notes": ["The onsets share the error of HSE06's gap. In our tests on 150 semiconductors to which it gave 1 to 4 eV, HSE06 missed the measured gap by 0.3 eV on average, and was up to about 1 eV too narrow in ionic ones.", "The remaining notes are on the crystal's structure and ground state.", "The gap in r²SCAN is typically 20 to 30% too narrow, by our tests."], "values": {"refractive_index_at_long_wavelengths": 2.11, "electronic_permittivity": 4.45, "refractive_index_at_589_nm": 2.18, "refractive_index_at_589_nm_by_polarisation": {"along a": 2.2, "along b": 2.15, "along c": 2.19}, "birefringence_at_long_wavelengths": 0.04, "birefringence_at_589_nm": 0.053, "abbe_number": 22, "onset_of_direct_absorption_at_1_per_μm_eV": 4.17, "onset_above_band_gap_eV": 0.31, "onset_of_direct_absorption_at_10_per_μm_eV": 4.73, "direct_absorption_at_589_nm_per_μm": 0, "efficiency_of_an_ideal_solar_cell_0.5_μm_thick_by_direct_absorption_percent": 0.0}, "structure": {"cell": {"a": 7.662, "b": 6.801, "c": 6.342}, "sites": [["Li", "4b", 0.2457, 0.1702, 0], ["Cd", "2a", 0, 0.3554, 0.4998], ["Si", "2a", 0, 0.6756, 1.0006], ["S", "2a", 0, 0.3761, 0.903], ["S", "2a", 0, 0.6947, 0.3361], ["S", "4b", 0.223, 0.8282, 0.8825]], "relaxed_in": "r²SCAN", "starting_structure": "a calculated one from the Open Quantum Materials Database"}, "ground_state": {"method": "r²SCAN", "program": "dft", "energy_above_hull_meV_per_atom": 0, "magnetic_order": "none"}, "notes_on_the_results": {"notes": ["Every transition is moved up by 0.66 eV, which makes the least direct gap 3.89 eV, as in HSE06. The band gap in HSE06 is 3.87 eV, and without phonons nothing is absorbed between the two.", "The transition across r²SCAN's least direct gap, at Γ, is forbidden or nearly so: its Kane energy 2|p|²/m is under 0.01 eV. The first transition at that point whose mean Kane energy is 1 eV or more lies 0.16 eV higher.", "Some polarisation reaches 1 per μm at 4.07 eV, and at 4.26 eV all of them do, a spread of 0.18 eV. By axis, it is first reached at 4.07 eV along a, 4.26 eV along b and 4.20 eV along c.", "Up to 11 eV, the mean ε₂, smoothed, has peaks of 5.1 at 5.7 eV, 6.6 at 7.1 eV and 7.7 at 8.6 eV."]}, "run_times": {"this_property": ["HSE06 single point with band energies (16 atoms, 3×3×3 k-mesh, bands at 8 k-points): 26 s on 16 vCPUs (AMD EPYC).", "r²SCAN single point with independent-particle optics, 2 runs (16 atoms, 54 k-points): 22 s (1 k-point for the optics, 30 empty bands) and 5.8 min (64 empty bands) on 4 vCPUs.", "Together these used 32 vCPU-minutes."]}}